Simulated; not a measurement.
{"formula": "Cu2GaBSe4", "space_group": "I-4", "property": "quasiparticle band gap", "method": {"name": "G₀W₀ from r²SCAN with the DFT code's correction for the incomplete basis, without phonons or spin–orbit coupling, but for the values that name the coupling", "program": "The DFT code, with the basis correction from", "known_error": "In our tests on 40 compounds of Cu, G₀W₀ from r²SCAN with the basis correction and the self-energy's diagonal alone missed 26 measured band gaps by 0.3 eV on average (by 14% in the median) and by 0.8 at worst, and was too wide in 6 and too narrow in 20. It lay from 0.19 eV below to 0.78 eV above the 14 measured optical gaps, which excitons can lower, and differed from them by 7% in the median. Spin–orbit coupling was included in those tests."}, "notes": ["For the gap with spin–orbit coupling, each band edge is moved as the coupling moves it in r²SCAN."], "values": {"band_gap_eV": 2.13, "gap_type": "direct", "valence_top_at": "Γ", "conduction_bottom_at": "Γ", "least_direct_gap_eV": 2.13, "numerical_error_eV": 0.25, "quasiparticle_weight_at_valence_top": 0.73, "quasiparticle_weight_at_conduction_bottom": 0.79, "gap_between_the_same_states_in_r²SCAN_eV": 1.29, "gap_between_the_same_states_with_bare_exchange_eV": 9.9, "band_gap_with_spin_orbit_eV": 2.09, "least_direct_gap_with_spin_orbit_eV": 2.09}, "structure": {"cell": {"a": 5.434, "c": 10.452}, "sites": [["Cu", "2a", 0, 0, 0], ["Cu", "2c", 0, 0.5, 0.25], ["Ga", "2b", 0, 0, 0.5], ["B", "2d", 0, 0.5, 0.75], ["Se", "8g", 0.2204, 0.2728, 0.8635]], "relaxed_in": "r²SCAN", "starting_structure": "a calculated one, made by putting other elements into a structure from the Materials Project or the Crystallography Open Database and relaxing it with the learned potential PET-OMat"}, "ground_state": {"method": "r²SCAN", "program": "dft", "energy_above_hull_meV_per_atom": 36, "band_gap_eV": 1.29, "magnetic_order": "none"}, "notes_on_the_results": {"notes": ["On 75 k-points, with the screening and the empty bands cut off at 100 eV, G₀W₀'s gap is an unconverged 1.78 eV between the final edge states. Extrapolating the mesh, from 32 and 75 points, changes that by +0.02 eV. The DFT code's own correction for the incomplete basis, taken from two further runs on that finer mesh, one without it and one with it and with the program's own choice of bands and screening cutoff, changes it by +0.33 eV. The numerical error is about ±0.25 eV, mostly from the basis. The basis's share of that error isn't measured for this crystal, but is taken as 40% of the correction, and at least 0.25 eV.", "The compact d levels of Cu converge very slowly with the basis in GW, so where they form a band edge, the gap rests on the DFT code's correction for that basis, and may be off by a few tenths of an eV.", "As is usual, this G₀W₀ takes only the self-energy's diagonal, and linearises the quasiparticle equation. The weights Z are from the runs without the basis correction.", "The DFT code gives the quasiparticle levels and their correction for the basis, and our own scripts extrapolate them in k-points and interpolate them onto a denser mesh of k-points."]}, "run_times": {"this_property": ["G₀W₀@r²SCAN quasiparticle energies with their ground state (8 atoms, 32 k-points, 409 bands, 100 eV screening cutoff): 31 s on 4 vCPUs (AMD EPYC).", "G₀W₀@r²SCAN quasiparticle energies with their ground state (8 atoms, 75 k-points, 409 bands, 100 eV screening cutoff): 30 s on 16 vCPUs (AMD EPYC).", "r²SCAN single point with band energies, 2 runs (8 atoms, 75 k-points): 11 s (bands at 17 k-points) and 11 s (bands at 1 k-point) on 4 vCPUs (AMD EPYC).", "G₀W₀@r²SCAN quasiparticle energies without the basis correction, with their ground state (8 atoms, 75 k-points, 409 bands, 100 eV screening cutoff): 71 s on 4 vCPUs (AMD EPYC).", "G₀W₀@r²SCAN quasiparticle energies with the basis correction, with their ground state (8 atoms, 75 k-points, 280 bands, 100 eV screening cutoff): 61 s on 4 vCPUs (AMD EPYC).", "r²SCAN+SOC single point with band energies (8 atoms, 75 k-points, with a search for the band edges over many further k-points): 18 s on 16 vCPUs (AMD EPYC).", "Together these used 25 vCPU-minutes."]}}